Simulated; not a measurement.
{"material": "Be(0001) on LaOBr(001) (matlockite structure)", "family": "metal films on oxides and halides", "design": {"metal": "Be(0001)", "substrate": "LaOBr(001)"}, "interface": "Be(0001) on LaOBr(001) (matlockite structure)", "metal_structure": "hcp", "model": "A clean film on a clean face, at 0 K. It is strained to a common cell with at least six of its atoms to a layer, and never to a smaller one or a multiple of that, even where the two lattices match, so it usually meets the face at many different sites. The work of adhesion is the work to part them, or twice the metal's surface energy if that is less. The contact angle follows from it by the Young–Dupré equation.", "method": "r²SCAN+rVV10 with PAW, in the DFT code. The learned potential PET-MAD searched for the face's reconstruction and the film's placing, and DFT relaxed the lowest that it found, with the ceramic's lower half held and the film's outer layers rigid. There is no dipole correction. Each material's crystal, the ceramic's surface energy and the metal's were calculated once beforehand, and aren't among this design's timed runs. The crystals are from the DFT code, and a surface energy whose method isn't given above is from the DFT code.", "check_against_measurements": {"summary": "The work of adhesion was compared with published wetting, mostly read at second hand (Harding 1970, Ogino 1973, Li 1992, Gladkikh 2015, and others). Nearly all is of liquid drops, whose works were divided by 0.78, the median ratio of the liquids' measured tensions to the calculated surface energies. On 46 pairs, changes were 0.73 J/m² off, against 0.84 for predicting none, but changes of substrate alone were no better than predicting none, and Fe, Co and Ni on silica came out about 1 J/m² too low. So the least change is supported only for a change of metal. A single contact angle, fitted to all pairs, does better, at 0.60. Pairs that reacted in the laboratory were left out, though some are allowed here, such as Ti on MgO. The angle was not scored, and the height and the barrier are unchecked. Three pairs that were found later, on Y₂O₃ and BaTiO₃, were missed by 0.4 to 0.6 J/m², and leave those figures nearly as they are. Only 16 of the listed crystals were compared, so the rest are unchecked, as are films of Sb, Bi and compounds.", "properties": {"work of adhesion": {"bar": "missed, with an error in a change of 0.73 J/m² where at most 0.45 was allowed, and 73% of signs right where 80% were needed", "least_change_taken_as_resolved": "0.8 J/m²"}}, "failed": {"a work of adhesion's change between two substrates": "an error in a change of 0.68 J/m², against a bar of 0.45 and 0.60 for predicting no change"}}, "work_of_adhesion_J_per_m2": 0.23, "work_to_part_J_per_m2": 0.23, "work_to_part_before_sides_relax_J_per_m2": 0.23, "work_to_part_by_PET_MAD_J_per_m2": 0.01, "given_back_as_sides_relax_J_per_m2": {"film": 0.0, "ceramic": 0.0}, "contact_angle_degrees": 152, "metal_surface_energy_J_per_m2": 1.99, "ceramic_surface_energy_mean_of_both_faces_J_per_m2": 0.23, "first_layer_above_highest_ceramic_atom_angstrom": 3.56, "first_layer_to_nearest_ceramic_atom": {"Be–Br": {"least_angstrom": 3.54, "mean_angstrom": 3.94, "film_atoms": 15, "film_atoms_near_the_least": 7, "near_means_within_angstrom": 0.35}, "Be–La": {"least_angstrom": 5.15, "mean_angstrom": 5.4, "film_atoms": 15, "film_atoms_near_the_least": 11, "near_means_within_angstrom": 0.35}, "Be–O": {"least_angstrom": 6.34, "mean_angstrom": 6.44, "film_atoms": 15, "film_atoms_near_the_least": 15, "near_means_within_angstrom": 0.35}}, "in_the_top_angstrom_of_a_cell_of_the_bare_face": "1 Br", "area_angstrom2": 68.7, "film_principal_strains": [0.0371, -0.002], "angle_as_laid_between_film_shortest_in_plane_bond_and_face_shortest_repeat_degrees": 14.0, "k_mesh": [3, 3, 1], "electron_barrier_with_HSE06_edges_eV": 2.55, "ceramic_HSE06_gap_on_its_mesh_eV": 5.19, "barrier_range_over_the_middle_atoms_eV": 0.02, "barrier_definition": "The bulk's HSE06 conduction edge, lined up on the electrostatic potential at the slab's middle atoms, less the slab's r²SCAN+rVV10 Fermi level. The range is the span of those atoms' line-ups. That span is between single sites of a thin, relaxed slab, and isn't the mean's error. In 173 test designs the innermost atoms alone moved the mean by at most about 0.25 eV.", "crystals": ["LaOBr is indexed in P4/nmm, with a = 4.143 Å, c = 7.410 Å, as DFT relaxed it. It started from the Crystallography Open Database's entry 1530049, which PET-MAD relaxed first."], "structure_relaxed_by_PET_MAD": {"cell_angstrom": [[8.287, 0.0, 0.0], [0.0, 8.287, 0.0], [0.0, 0.0, 33.199]], "elements": ["Br", "Br", "Br", "Br", "La", "La", "La", "La", "O", "O", "O", "O", "O", "O", "O", "O", "La", "La", "La", "La", "Br", "Br", "Br", "Br", "Br", "Br", "Br", "Br", "La", "La", "La", "La", "O", "O", "O", "O", "O", "O", "O", "O", "La", "La", "La", "La", "Br", "Br", "Br", "Br", "Be", "Be", "Be", "Be", "Be", "Be", "Be", "Be", "Be", "Be", "Be", "Be", "Be", "Be", "Be", "Be", "Be", "Be", "Be", "Be", "Be", "Be", "Be", "Be", "Be", "Be", "Be", "Be", "Be", "Be", "Be", "Be", "Be", "Be", "Be", "Be", "Be", "Be", "Be", "Be", "Be", "Be", "Be", "Be", "Be", "Be", "Be", "Be", "Be", "Be", "Be", "Be", "Be", "Be", "Be", "Be", "Be", "Be", "Be", "Be"], "positions_angstrom": [[2.07, 8.285, 5.5], [2.07, 4.141, 5.5], [6.214, 8.285, 5.5], [6.214, 4.141, 5.5], [8.285, 2.07, 7.087], [8.285, 6.213, 7.087], [4.141, 2.07, 7.087], [4.141, 6.213, 7.087], [8.285, 8.285, 8.278], [8.285, 4.142, 8.278], [4.141, 8.285, 8.278], [4.141, 4.142, 8.278], [2.07, 2.07, 8.278], [2.07, 6.214, 8.278], [6.213, 2.07, 8.278], [6.213, 6.214, 8.278], [2.07, 8.285, 9.472], [2.07, 4.142, 9.472], [6.213, 8.285, 9.472], [6.213, 4.142, 9.472], [0.0, 2.072, 10.97], [0.0, 6.215, 10.97], [4.143, 2.072, 10.97], [4.143, 6.215, 10.97], [2.074, -0.002, 13.079], [2.074, 4.14, 13.078], [6.217, -0.004, 13.078], [6.217, 4.141, 13.078], [8.29, 2.068, 14.583], [8.292, 6.211, 14.583], [4.148, 2.068, 14.583], [4.146, 6.211, 14.584], [8.295, 8.283, 15.792], [8.295, 4.14, 15.793], [4.152, 8.284, 15.792], [4.151, 4.141, 15.793], [2.079, 2.067, 15.792], [2.079, 6.21, 15.792], [6.223, 2.067, 15.79], [6.223, 6.21, 15.792], [2.078, 8.284, 16.984], [2.077, 4.141, 16.985], [6.221, 8.285, 16.984], [6.22, 4.139, 16.983], [8.292, 2.059, 18.599], [8.295, 6.204, 18.604], [4.151, 2.075, 18.598], [4.148, 6.214, 18.6], [5.663, 3.555, 22.284], [7.31, 5.202, 22.275], [6.763, 7.422, 22.282], [6.211, 9.626, 22.281], [9.53, 4.655, 22.285], [8.98, 6.871, 22.272], [8.421, 9.07, 22.279], [7.868, 3.002, 22.272], [11.732, 4.101, 22.279], [11.178, 6.314, 22.272], [10.628, 8.521, 22.288], [10.083, 2.45, 22.281], [13.399, 5.759, 22.278], [12.842, 7.973, 22.281], [12.288, 10.177, 22.266], [6.599, 2.609, 24.112], [8.258, 4.264, 24.111], [7.704, 6.475, 24.103], [7.151, 8.684, 24.116], [10.467, 3.713, 24.115], [9.914, 5.922, 24.113], [9.362, 8.131, 24.113], [8.809, 10.342, 24.104], [12.676, 3.161, 24.107], [12.123, 5.371, 24.106], [11.57, 7.58, 24.111], [11.02, 9.789, 24.11], [6.048, 4.816, 24.118], [5.495, 7.027, 24.112], [13.23, 9.236, 24.112], [5.657, 3.546, 25.914], [7.315, 5.203, 25.914], [6.762, 7.413, 25.914], [6.21, 9.623, 25.914], [9.524, 4.651, 25.914], [8.972, 6.86, 25.914], [8.42, 9.07, 25.914], [7.867, 2.993, 25.914], [11.734, 4.098, 25.914], [11.182, 6.308, 25.914], [10.629, 8.518, 25.914], [10.077, 2.441, 25.914], [13.392, 5.756, 25.914], [12.839, 7.965, 25.914], [12.287, 10.175, 25.914], [6.578, 2.625, 27.699], [8.235, 4.282, 27.699], [7.683, 6.492, 27.699], [7.13, 8.702, 27.699], [10.445, 3.73, 27.699], [9.893, 5.94, 27.699], [9.34, 8.15, 27.699], [8.788, 10.359, 27.699], [12.655, 3.177, 27.699], [12.103, 5.387, 27.699], [11.55, 7.597, 27.699], [10.998, 9.807, 27.699], [6.026, 4.835, 27.699], [5.473, 7.045, 27.699], [13.208, 9.254, 27.699]]}, "structure_relaxed_by_DFT": {"cell_angstrom": [[8.287, 0.0, 0.0], [0.0, 8.287, 0.0], [0.0, 0.0, 33.199]], "elements": ["Br", "Br", "Br", "Br", "La", "La", "La", "La", "O", "O", "O", "O", "O", "O", "O", "O", "La", "La", "La", "La", "Br", "Br", "Br", "Br", "Br", "Br", "Br", "Br", "La", "La", "La", "La", "O", "O", "O", "O", "O", "O", "O", "O", "La", "La", "La", "La", "Br", "Br", "Br", "Br", "Be", "Be", "Be", "Be", "Be", "Be", "Be", "Be", "Be", "Be", "Be", "Be", "Be", "Be", "Be", "Be", "Be", "Be", "Be", "Be", "Be", "Be", "Be", "Be", "Be", "Be", "Be", "Be", "Be", "Be", "Be", "Be", "Be", "Be", "Be", "Be", "Be", "Be", "Be", "Be", "Be", "Be", "Be", "Be", "Be", "Be", "Be", "Be", "Be", "Be", "Be", "Be", "Be", "Be", "Be", "Be", "Be", "Be", "Be", "Be"], "positions_angstrom": [[2.07, 8.285, 5.5], [2.07, 4.141, 5.5], [6.214, 8.285, 5.5], [6.214, 4.141, 5.5], [8.285, 2.07, 7.087], [8.285, 6.213, 7.087], [4.141, 2.07, 7.087], [4.141, 6.213, 7.087], [8.285, 8.285, 8.278], [8.285, 4.142, 8.278], [4.141, 8.285, 8.278], [4.141, 4.142, 8.278], [2.07, 2.07, 8.278], [2.07, 6.214, 8.278], [6.213, 2.07, 8.278], [6.213, 6.214, 8.278], [2.07, 8.285, 9.472], [2.07, 4.142, 9.472], [6.213, 8.285, 9.472], [6.213, 4.142, 9.472], [0.0, 2.072, 10.97], [0.0, 6.215, 10.97], [4.143, 2.072, 10.97], [4.143, 6.215, 10.97], [2.072, -0.0, 13.022], [2.072, 4.143, 13.022], [6.215, -0.0, 13.022], [6.215, 4.143, 13.022], [8.286, 2.072, 14.517], [8.286, 6.215, 14.517], [4.143, 2.072, 14.517], [4.143, 6.215, 14.517], [8.286, 8.287, 15.712], [8.286, 4.143, 15.712], [4.143, 8.287, 15.712], [4.143, 4.143, 15.712], [2.072, 2.072, 15.712], [2.072, 6.215, 15.712], [6.215, 2.072, 15.712], [6.215, 6.215, 15.712], [2.071, 8.287, 16.904], [2.071, 4.143, 16.903], [6.215, 8.287, 16.903], [6.215, 4.143, 16.904], [8.286, 2.072, 18.474], [8.287, 6.215, 18.473], [4.143, 2.071, 18.476], [4.143, 6.215, 18.474], [5.698, 3.668, 22.035], [7.346, 5.315, 22.03], [6.796, 7.536, 22.034], [6.246, 9.738, 22.037], [9.565, 4.766, 22.037], [9.014, 6.984, 22.027], [8.456, 9.182, 22.032], [7.901, 3.116, 22.027], [11.766, 4.214, 22.036], [11.214, 6.428, 22.029], [10.663, 8.634, 22.035], [10.117, 2.564, 22.036], [13.434, 5.872, 22.03], [12.878, 8.085, 22.036], [12.323, 10.292, 22.017], [6.651, 2.707, 23.858], [8.31, 4.363, 23.858], [7.756, 6.574, 23.849], [7.204, 8.782, 23.86], [10.519, 3.812, 23.864], [9.967, 6.02, 23.858], [9.416, 8.23, 23.862], [8.862, 10.44, 23.85], [12.73, 3.258, 23.854], [12.177, 5.468, 23.851], [11.623, 7.679, 23.858], [11.072, 9.887, 23.855], [6.1, 4.914, 23.862], [5.548, 7.126, 23.858], [13.283, 9.334, 23.857], [5.7, 3.658, 25.653], [7.357, 5.316, 25.653], [6.805, 7.525, 25.653], [6.252, 9.735, 25.653], [9.567, 4.763, 25.653], [9.014, 6.973, 25.653], [8.462, 9.183, 25.653], [7.91, 3.106, 25.653], [11.777, 4.211, 25.653], [11.224, 6.42, 25.653], [10.672, 8.63, 25.653], [10.119, 2.553, 25.653], [13.434, 5.868, 25.653], [12.882, 8.078, 25.653], [12.329, 10.288, 25.653], [6.62, 2.737, 27.438], [8.278, 4.395, 27.438], [7.725, 6.605, 27.438], [7.173, 8.814, 27.438], [10.488, 3.842, 27.438], [9.935, 6.052, 27.438], [9.383, 8.262, 27.438], [8.83, 10.472, 27.438], [12.698, 3.29, 27.438], [12.145, 5.5, 27.438], [11.593, 7.71, 27.438], [11.04, 9.919, 27.438], [6.068, 4.947, 27.438], [5.516, 7.157, 27.438], [13.25, 9.367, 27.438]]}, "run_times": ["search of a film's placings with PET-MAD (108 atoms): 87 s on 16 vCPUs (AMD EPYC).", "r²SCAN+rVV10 relaxation of a slab, 5 runs (48 to 108 atoms): 20 to 183 s each on 16 vCPUs (AMD EPYC, Intel Xeon).", "r²SCAN+rVV10 relaxation of a joined cell (108 atoms): 607 s on 16 vCPUs (Intel Xeon).", "r²SCAN+rVV10 relaxation of a bare slab, 2 runs (48 atoms): 84 to 105 s each on 16 vCPUs (Intel Xeon).", "r²SCAN+rVV10 relaxation of a bare film in the DFT code, 2 runs (60 atoms): 79 to 195 s each on 16 vCPUs (Intel Xeon).", "r²SCAN+rVV10 single point of a crystal (6 atoms): 7 s on 16 vCPUs (AMD EPYC).", "HSE06 single point of a crystal (6 atoms): 12 s on 16 vCPUs (AMD EPYC).", "r²SCAN+rVV10 single point of a joined cell (108 atoms): 67 s on 16 vCPUs (Intel Xeon)."]}